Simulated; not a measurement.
{"formula": "Ga2Ge2O7", "space_group": "P2_1/c", "property": "band gap under pressure", "method": {"name": "r²SCAN, from cells of slightly less and more volume with the shape and atoms relaxed, at 0 K", "program": "dft", "known_error": "In our tests of r²SCAN on nine mostly stiff crystals without moments, the gap's dE/d ln V was on average 1.0 eV from the measured one and its dE/dP 7 meV per GPa, though a soft crystal's error per GPa can be many times that."}, "notes": ["The remaining notes are on the crystal's structure and ground state.", "The gap in r²SCAN is typically 20 to 30% too narrow, by our tests."], "caution": "The crystal's structure or ground state is in some doubt; see the notes after the results.", "structure": {"cell": {"a": 4.984, "b": 9.688, "c": 5.583, "beta": 103.08}, "sites": [["Ga", "4e", 0.3407, 0.1859, 0.6564], ["Ge", "4e", 0.1577, 0.6033, 0.323], ["O", "2a", 0, 0, 0], ["O", "4e", 0.1005, 0.2186, 0.3253], ["O", "4e", 0.3073, 0.5012, 0.1384], ["O", "4e", 0.42, 0.7096, 0.5006]], "relaxed_in": "r²SCAN", "starting_structure": "a calculated one from the Alexandria database"}, "values": {"gap_slope_with_pressure_meV_per_GPa": 42.6, "gap_slope_with_log_volume_eV": -4.78, "least_direct_gap_slope_with_log_volume_eV": -4.67, "hydrostatic_bulk_modulus_GPa": 112}, "ground_state": {"method": "r²SCAN", "program": "dft", "energy_above_hull_meV_per_atom": 56, "band_gap_eV": 3.36, "magnetic_order": "none"}, "notes_on_the_results": {"notes": ["With 2% less and more volume (steps of 0.02 in ln V), and the shape and atoms relaxed, the pressure changes by +2.33 and −2.16 GPa, which is a bulk modulus of 112 GPa. Each 1% of volume changes a by 0.21%, b by 0.32% and c by 0.52%, and the angles too.", "The r²SCAN gap changes by +92 meV when squeezed and by −99 meV when stretched, so dE/d ln V is −4.78 eV and dE/dP is 42.6 meV per GPa.", "The least direct gap changes by +92 meV when squeezed and by −95 meV when stretched, so its dE/d ln V is −4.67 eV and its dE/dP is 41.6 meV per GPa.", "The remaining notes are on the crystal's structure and ground state.", "Another structure of this formula, one built by analogy in space group C2/c, lies 20 meV per atom below the crystal."]}, "run_times": {"this_property": ["r²SCAN relaxation in a fixed cell, 7 runs (22 atoms, 144 k-points): from 16 s (2 steps) to 39 s (5 steps) on 16 vCPUs (AMD EPYC), summing to 3.3 min.", "r²SCAN single point with band energies, 3 runs (22 atoms, 40 k-points, bands at 80 k-points): 12 to 15 s each on 16 vCPUs (AMD EPYC), summing to 39 s.", "Together these used 63 vCPU-minutes."]}}